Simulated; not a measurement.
{"formula": "CaRh2Zn3", "space_group": "P6/mmm", "property": "electric field gradients and quadrupole couplings", "method": {"name": "r²SCAN", "program": "dft", "known_error": "In our tests on 74 crystals, 83 quadrupole couplings of various elements lay typically 10% from the measured ones, and within 25% four times in five, though small ones can be far off."}, "notes": ["The gradients are for atoms at rest. Vzz is the tensor's principal value of largest size. A coupling is the size of eQVzz/h, for the isotope's tabulated quadrupole moment Q (Stone, IAEA, INDC(NDS)-0833, 2021)."], "caution": "Some of these results are doubtful; see the notes after them.", "values": {"sites": {"Ca": {"Vzz_1e21_V_per_m2": 6.45, "asymmetry": 0.0, "isotope": "43Ca", "quadrupole_coupling_size_MHz": 6.36, "highest_NQR_line_MHz": 1.36}, "Rh": {"Vzz_1e21_V_per_m2": 3.06, "asymmetry": 0.0}, "Zn": {"Vzz_1e21_V_per_m2": 7.67, "asymmetry": 0.19, "Vzz_axis": "at right angles to c", "isotope": "67Zn", "quadrupole_coupling_size_MHz": 22.6, "highest_NQR_line_MHz": 6.74}}}, "structure": {"cell": {"a": 5.394, "c": 4.015}, "sites": [["Ca", "1a", 0, 0, 0], ["Rh", "2c", "1/3", "2/3", 0], ["Zn", "3g", 0.5, 0, 0.5]], "relaxed_in": "r²SCAN", "starting_structure": "a calculated one from the Open Quantum Materials Database"}, "ground_state": {"method": "r²SCAN", "program": "dft", "energy_above_hull_meV_per_atom": 41, "magnetic_order": "none"}, "notes_on_the_results": {"notes": ["At Ca and Rh, a coarser mesh of k-points may change the gradient by up to a quarter, or by 0.04 × 10²¹ V/m² where it is small.", "The remaining notes are on the crystal's structure and ground state.", "The crystal lies 41 meV per atom above another structure of this formula, one built by analogy with a form of CaRh₂Cd₃, in space group P6/mmm too but with its atoms arranged differently."]}, "run_times": {"this_property": ["r²SCAN single point with electric field gradients, 2 runs (6 atoms): 18 s (2,304 k-points) and 27 s (4,500 k-points) on 4 vCPUs (AMD EPYC)."]}}